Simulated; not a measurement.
{"property": "the formation energy of a kink in a step, from a kinked vicinal face", "crystal": "fcc Ir", "terrace": "(100)", "step": "the step along [011]", "kinked_faces": "(29 -5 3)", "series": ["Kinks in the step along [011] on Ir(100), by the kinks' spacing", "Kinks every 4 periods in the step along [011] between the (100) terraces of fcc crystals, by the crystal"], "method": "Plane-wave PAW DFT in VASP 6.6.1, in r²SCAN+rVV10, PBEsol, RPBE and LDA, with the dataset Ir (made for PBE), a cutoff of 400 eV and 0.3 eV of first-order Methfessel–Paxton smearing, from which the energies are extrapolated to none. In rVV10, b is 11.95. PBEsol relaxed the atoms, keeping their symmetry, until no force passed 0.009 eV/Å, with rough real-space projectors and at least 8 k-points in the whole zone. Each method's energy is a single point on that structure, stretched to the method's own bulk lattice, on at least 38 k-points in PBEsol and as dense a mesh in the others. Each slab's energy includes a small correction for the truncation of its Ewald sum. The runs have no spin. There is no spin–orbit, zero-point or thermal term. No reconstruction was tried, though some real faces and edges have one.", "definitions": "At a kink a step moves sideways by one row of atoms. Its energy is that of a vicinal face with regularly kinked steps, less that of its terraces, from flat slabs, and less that of the same length of straight step, from a vicinal face with nearly the same terraces' width and thickness. It includes the kinks' interaction at this spacing. The distance between thermal kinks is an estimate for independent single kinks with no vibrational entropy: a × (1 + exp(ε/kT)/2), where a is the spacing of the edge's atoms and ε is the kink's energy. Each slab was cut from the bulk crystal with a centre of inversion, so that its two faces are alike, and no atom is held. Lengths are in Å, and atoms are listed from the outermost in. Neighbours are those within 3.25 Å as cut. An atom's move and the mean change in its distances to them are from the slab as cut. Its d centre is the mean energy of its filled d states, relative to the Fermi level.", "kink_energy_meV": {"r²SCAN+rVV10": 280, "PBEsol": 302, "RPBE": 239, "LDA": 322}, "changes_in_PBEsol's_kink_energy_in_numerical_checks": {"slabs about 9.5 Å thick in place of 12.5": "-5 meV (2%)", "a k-mesh about 1.25 times as coarse each way": "+2 meV (1%)"}, "trial_with_spin": "In r²SCAN+rVV10, on the relaxation's k-mesh and begun with 1 μB on each transition-metal atom, the thinner kinked slab kept no moment over 0.05 μB.", "mean_distance_between_thermal_kinks_nm": {"25 °C": {"r²SCAN+rVV10": 7300.0, "PBEsol": 17000.0, "RPBE": 1500.0, "LDA": 38000.0}, "200 °C": {"r²SCAN+rVV10": 130.0, "PBEsol": 220.0, "RPBE": 48.0, "LDA": 360.0}, "400 °C": {"r²SCAN+rVV10": 17.0, "PBEsol": 25.0, "RPBE": 8.7, "LDA": 35.0}}, "straight_step's_energy_at_this_thickness_meV_per_period": {"r²SCAN+rVV10": 202, "PBEsol": 212, "RPBE": 141, "LDA": 224}, "in_PBEsol": {"kinked_slabs": [{"kinks'_spacing_ang": 10.8, "terraces'_mean_width_ang": 9.8, "missing_neighbours_per_kink_beyond_the_straight_step's": 1.0, "fall_in_the_kink's_energy_by_relaxation_meV": 80, "face": "(29 -5 3)", "atoms": {"Ir": 95}, "thickness_in_the_terrace's_layers": 6.6, "cell_ang": [[11.182, 0.0, 0.0], [0.987, 9.728, 0.0], [0.0, 0.0, 24.2]], "upper_face's_atoms_that_lack_neighbours": ["Ir at 7.63 1.09 18.00; 6 neighbours; moved by +0.07 -0.03 -0.20; bonds -3.6%; d centre -2.77 eV", "Ir at 10.21 0.47 17.88; 7 neighbours; moved by +0.01 -0.01 -0.18; bonds -2.7%; d centre -2.90 eV", "Ir at 2.60 9.56 17.76; 7 neighbours; moved by -0.03 +0.00 -0.17; bonds -2.5%; d centre -2.88 eV", "Ir at 5.22 8.90 17.66; 7 neighbours; moved by -0.04 -0.02 -0.15; bonds -2.3%; d centre -2.84 eV", "Ir at 7.87 8.29 17.55; 8 neighbours; moved by -0.02 +0.02 -0.13; bonds -1.5%; d centre -2.98 eV", "Ir at 10.52 7.63 17.42; 8 neighbours; moved by -0.01 +0.01 -0.12; bonds -1.4%; d centre -2.94 eV", "Ir at 1.96 6.98 17.30; 8 neighbours; moved by -0.01 +0.00 -0.12; bonds -1.5%; d centre -2.96 eV", "Ir at 4.59 6.34 17.18; 8 neighbours; moved by -0.01 +0.01 -0.11; bonds -1.6%; d centre -2.99 eV", "Ir at 7.22 5.72 17.07; 8 neighbours; moved by -0.01 +0.03 -0.09; bonds -1.3%; d centre -2.95 eV", "Ir at 9.87 5.07 16.94; 8 neighbours; moved by +0.01 +0.02 -0.08; bonds -1.6%; d centre -3.01 eV", "Ir at 1.33 4.42 16.81; 8 neighbours; moved by +0.01 +0.02 -0.08; bonds -1.6%; d centre -3.00 eV", "Ir at 3.96 3.78 16.69; 8 neighbours; moved by +0.01 +0.02 -0.07; bonds -1.5%; d centre -2.99 eV", "Ir at 6.60 3.10 16.63; 9 neighbours; moved by +0.02 -0.01 +0.00; bonds -0.7%; d centre -3.16 eV", "Ir at 9.24 2.50 16.57; 10 neighbours; moved by +0.03 +0.03 +0.06; bonds -0.5%; d centre -3.38 eV", "Ir at 0.68 1.85 16.43; 10 neighbours; moved by +0.02 +0.03 +0.05; bonds -0.5%; d centre -3.38 eV", "Ir at 3.30 1.20 16.30; 10 neighbours; moved by +0.01 +0.02 +0.05; bonds -0.5%; d centre -3.41 eV", "Ir at 5.88 0.55 16.17; 11 neighbours; moved by -0.04 +0.02 +0.05; bonds -0.6%; d centre -3.70 eV"]}], "straight_slab": {"terraces'_width_ang": 9.5, "face": "(7 -1 1)", "atoms": {"Ir": 23}, "thickness_in_the_terrace's_layers": 6.6, "cell_ang": [[2.712, 0.0, 0.0], [1.356, 9.684, 0.0], [0.0, 0.0, 23.8]], "upper_face's_atoms_that_lack_neighbours": ["Ir at 1.36 0.18 17.63; 7 neighbours; moved by +0.00 -0.01 -0.17; bonds -2.3%; d centre -2.84 eV", "Ir at 2.71 7.22 17.15; 8 neighbours; moved by +0.00 +0.00 -0.12; bonds -1.5%; d centre -2.96 eV", "Ir at 2.71 4.58 16.65; 8 neighbours; moved by +0.00 +0.02 -0.08; bonds -1.6%; d centre -3.00 eV", "Ir at 2.71 1.92 16.26; 10 neighbours; moved by +0.00 +0.02 +0.06; bonds -0.3%; d centre -3.35 eV"]}}, "bulk_lattices_ang": {"r²SCAN+rVV10": {"a": 3.848}, "PBEsol": {"a": 3.835}, "RPBE": {"a": 3.888}, "LDA": {"a": 3.826}}, "run_times": ["r²SCAN+rVV10 fit of a bulk lattice, in VASP (1 atoms): 113 s on 16 vCPUs (AMD EPYC).", "PBEsol fit of a bulk lattice, in VASP (1 atoms): 34 s on 16 vCPUs (AMD EPYC).", "RPBE fit of a bulk lattice, in VASP (1 atoms): 33 s on 16 vCPUs (AMD EPYC).", "LDA fit of a bulk lattice, in VASP (1 atoms): 56 s on 16 vCPUs (AMD EPYC).", "PBEsol relaxation of a slab, in VASP, 13 runs (4 to 23 atoms): 52 to 1,375 s each on 16 vCPUs (AMD EPYC, Intel Xeon).", "r²SCAN+rVV10 single point of a slab, in VASP, 12 runs (4 to 23 atoms): 196 to 3,228 s each on 16 vCPUs (AMD EPYC, Intel Xeon).", "PBEsol relaxation of a slab, in VASP, 2 runs (72 to 95 atoms): 1,307 to 1,464 s each on 32 vCPUs (AMD EPYC).", "r²SCAN+rVV10 single point of a slab, in VASP, 2 runs (72 to 95 atoms): 1,211 to 9,459 s each on 32 vCPUs (AMD EPYC, Intel Xeon).", "PBEsol single point of a slab, in VASP, 14 runs (4 to 23 atoms): 46 to 715 s each on 16 vCPUs (AMD EPYC, Intel Xeon).", "PBEsol single point of a slab, in VASP, 3 runs (72 to 95 atoms): 3,954 to 5,454 s each on 32 vCPUs (AMD EPYC).", "RPBE single point of a slab, in VASP, 12 runs (4 to 23 atoms): 70 to 886 s each on 16 vCPUs (AMD EPYC).", "RPBE single point of a slab, in VASP (95 atoms): 6,348 s on 32 vCPUs (AMD EPYC).", "LDA single point of a slab, in VASP, 12 runs (4 to 23 atoms): 51 to 685 s each on 16 vCPUs (AMD EPYC, Intel Xeon).", "LDA single point of a slab, in VASP (95 atoms): 7,013 s on 32 vCPUs (AMD EPYC)."]}